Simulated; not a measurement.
{"material": "ScRe₂ on AlGaN₂(000-1)", "family": "contacts to nitride semiconductors", "design": {"semiconductor": "AlGaN2", "face": "(000-1)", "contact": "ScRe2"}, "name": "ScRe₂ on AlGaN₂(000-1)", "semiconductor": "AlGaN2", "semiconductor_face": "(000-1)", "contact": "ScRe2", "contact_structure": "relaxed from COD 1522214", "contact_space_group": "P6_3/mmc", "spin": "none, so any magnetic order is left out", "terminating_element": null, "segregated_element": null, "method": "Periodic cells of alternating semiconductor and contact, each with two interfaces and its own orientation of the contact, which takes the strain. The learned potential PET-MAD chose each cell's endings and arrangement. Our DFT code then relaxed all but the semiconductor's middle in r²SCAN (PAW, 480 eV). A barrier joins r²SCAN's Fermi level to the bulk's HSE06 band edges through the electrostatic potential in that middle, with spin–orbit coupling in the valence edge. It is the named face's, and the interface energy is the mean of that face's and the opposite one's. The interface energy is against the bulk semiconductor and the strained contact, whose strain energy is the learned potential's, at the chemical potentials given, which are in the middle of any range that is left free, and against the pure element for any added atoms. That with no reservoir has each cell at the potentials that favour it least, of those that the two crystals allow with the difference between the two mixed elements held as given. A relaxation has settled once its forces are under 0.12 eV/Å and the next step promises under 0.03 eV, or once they are under 0.35 eV/Å and two steps have gained under 0.03 eV.", "check_against_measurements": {"summary": "This method failed its comparison with measurements on such contacts. Against published electron barriers of 13 contacts on GaN and AlN, it was 1.16 eV off (root mean square), though studies of n-type and p-type layers differ by more than that among themselves. Within one study, the difference between two contacts was 1.00 eV off, which is worse than the 0.42 eV of predicting none. AlGaN₂, BN, most compounds and interface energies are unchecked. That comparison came before the search was made to favour stoichiometric faces, and a rerun of most of its cases was still worse than predicting none. The calculated gaps of GaN and AlN are 3.15 and 5.61 eV, against a measured 3.43 (Liu et al., MRS Proceedings) and 6.02 (Physical Review B 82, 075208, 2010). So these values are this method's, and aren't known to be a real contact's.", "properties": {}}, "notes": ["across this face the ordered alloy is a stack of pure planes, and each face is tried with only three of its four endings, so which parent compound's layer the contact meets, and a surplus of up to a plane, needn't be a preference", "on this polar face the barrier is rough, as the potential's slope in the semiconductor's middle is followed in a straight line to the face", "every interface is clean and at 0 K; the search lets the outer 3 to 4 Å of each crystal mix, which for a reactive metal can take up most or all of the contact, as that may be only 11 Å thick", "the search is short and can miss the lowest arrangement, and the barriers have no image lowering or band bending", "the k-mesh is shifted to leave out the zone's centre, so states at a band's very edge aren't sampled; a negative barrier means that the Fermi level lies in the band, and its size is rough", "VASP supplied the band edges' small steps from the k-mesh to the true extrema, and the spin–orbit shift", "the two mixed elements' chemical potentials differ as the energies of formation of AlN and GaN do, or as nearly as the contact allows", "in choosing the cells, any more or less N than a stoichiometric face has was priced at whichever end of the semiconductor's range of chemical potentials favours it least", "AlGaN₂ is an ordered crystal, which stands for the alloy with equal parts", "the search could add or remove outer atoms, so the element that meets the contact needn't be the one that usually ends this face"], "caution": "Some of these results are doubtful; see the notes after them.", "electron_barrier_eV": 0.36, "hole_barrier_eV": 3.82, "hse06_band_gap_eV": 4.18, "interface_energy_J_per_m2": 0.73, "interface_energy_with_no_reservoir_J_per_m2": 1.79, "values_are": "means over the cells", "cells_without_a_result": 0, "barrier_standard_error_eV": 0.27, "barrier_standard_error_is": "from the 0.27 eV by which such a contact's cells usually scatter", "chemical_potentials_against_the_elements_eV": {"Al": -2.6, "Ga": -0.65, "N": -0.65, "Sc": -0.59, "Re": -0.3}, "cells": [{"contact_face": "(0001)", "contact_strains_percent": [3.5, 3.5], "area_angstrom2": 25.7, "formula": "Al11Ga13N27Re17Sc11", "electron_barrier_eV": 0.36, "hole_barrier_eV": 3.82, "interface_energy_J_per_m2": 0.73, "rough_electron_barrier_at_the_opposite_face_eV": 1.14, "k_mesh": [6, 6, 1], "largest_force_eV_per_angstrom": 0.089, "relaxation_settled": true, "thickest_mixed_layer_angstrom": 1.8, "contact_atoms": 28, "contact_atoms_over_3.6_angstrom_from_the_semiconductors": 18, "structure_from_the_learned_potential": {"lattice_angstrom": [[4.718, 2.724, 0.0], [-4.718, 2.724, 0.0], [-0.029, 2.973, 40.803]], "species": ["Re", "Re", "Re", "Sc", "Re", "Sc", "N", "N", "N", "Sc", "Ga", "N", "N", "N", "Ga", "Ga", "Al", "Al", "Al", "N", "N", "N", "Ga", "Ga", "Ga", "N", "N", "N", "Al", "Al", "Al", "N", "N", "N", "Ga", "Ga", "Ga", "N", "N", "N", "Al", "Al", "Al", "N", "N", "N", "Ga", "Ga", "Ga", "N", "N", "N", "Al", "Ga", "Al", "N", "N", "N", "Sc", "Re", "Sc", "Re", "Re", "Re", "Sc", "Re", "Sc", "Re", "Re", "Re", "Sc", "Re", "Sc", "Re", "Re", "Re", "Sc", "Re", "Sc"], "cartesian_positions_angstrom": [[3.168, 1.641, -13.998], [0.839, 0.341, -13.809], [0.792, 2.883, -13.995], [-1.629, 1.588, -12.677], [-0.293, 4.576, -11.736], [1.321, 1.995, -11.124], [-3.216, 2.71, -11.799], [3.261, 3.094, -10.839], [0.366, 3.561, -9.98], [-2.567, 1.933, -10.008], [-0.001, 3.644, -8.069], [-1.579, 2.744, -7.373], [1.522, 2.726, -7.244], [0.06, 5.411, -7.265], [1.507, 1.036, -8.206], [-1.545, 0.858, -7.442], [-1.576, 2.771, -5.406], [0.053, -0.026, -5.36], [1.532, 2.703, -5.35], [-3.136, 3.629, -4.803], [-1.568, 0.913, -4.901], [-0.01, 3.628, -4.806], [-3.145, 3.632, -2.846], [-1.573, 0.908, -2.846], [0.0, 3.632, -2.846], [-1.573, 2.724, -2.178], [0.0, 0.0, -2.178], [1.573, 2.724, -2.178], [-1.573, 2.724, -0.286], [0.0, 0.0, -0.286], [1.573, 2.724, -0.286], [-3.145, 3.632, 0.286], [-1.573, 0.908, 0.286], [0.0, 3.632, 0.286], [-3.145, 3.632, 2.252], [-1.573, 0.908, 2.252], [0.0, 3.632, 2.252], [-1.573, 2.724, 2.919], [0.0, 0.0, 2.919], [1.573, 2.724, 2.919], [-1.571, 2.724, 4.794], [0.002, 0.001, 4.798], [1.574, 2.725, 4.794], [-3.142, 3.633, 5.401], [-1.574, 0.908, 5.402], [-0.001, 3.631, 5.402], [-3.132, 3.641, 7.333], [3.135, 3.637, 7.335], [-0.004, 3.624, 7.335], [-4.714, 2.729, 8.004], [1.567, 2.728, 8.052], [-1.574, 2.721, 8.058], [1.544, 2.754, 9.904], [0.054, 0.035, 9.898], [-1.569, 2.678, 9.913], [3.096, 3.633, 10.629], [-3.066, 3.677, 10.626], [-0.016, 3.594, 10.63], [3.2, 1.849, 12.046], [0.101, 1.844, 12.376], [-3.093, 1.835, 12.689], [1.624, 1.845, 14.336], [3.92, 3.165, 14.36], [-0.805, 3.254, 14.374], [-3.138, 1.849, 15.86], [0.016, 1.847, 16.433], [3.158, 1.85, 16.912], [-3.892, 3.159, 18.511], [-1.641, 1.854, 18.515], [0.822, 3.266, 18.517], [3.151, 1.854, 20.107], [0.006, 1.853, 20.576], [-3.139, 1.857, 21.092], [3.906, 3.167, 22.651], [1.638, 1.863, 22.67], [-0.801, 3.267, 22.676], [-3.146, 1.851, 24.26], [0.015, 1.878, 24.779], [3.133, 1.857, 25.218]]}, "structure_relaxed_in_r2scan": {"lattice_angstrom": [[4.718, 2.724, 0.0], [-4.718, 2.724, 0.0], [-0.039, 2.842, 40.844]], "species": ["Re", "Re", "Re", "Sc", "Re", "Sc", "N", "N", "N", "Sc", "Ga", "N", "N", "N", "Ga", "Ga", "Al", "Al", "Al", "N", "N", "N", "Ga", "Ga", "Ga", "N", "N", "N", "Al", "Al", "Al", "N", "N", "N", "Ga", "Ga", "Ga", "N", "N", "N", "Al", "Al", "Al", "N", "N", "N", "Ga", "Ga", "Ga", "N", "N", "N", "Al", "Ga", "Al", "N", "N", "N", "Sc", "Re", "Sc", "Re", "Re", "Re", "Sc", "Re", "Sc", "Re", "Re", "Re", "Sc", "Re", "Sc", "Re", "Re", "Re", "Sc", "Re", "Sc"], "cartesian_positions_angstrom": [[3.174, 1.803, -13.993], [0.872, 0.445, -13.785], [0.858, 2.992, -13.982], [-1.568, 1.689, -12.662], [-0.248, 4.663, -11.762], [1.325, 2.104, -11.105], [-3.189, 2.794, -11.817], [3.244, 3.131, -10.811], [0.396, 3.648, -9.948], [-2.538, 2.011, -10.02], [0.014, 3.664, -8.079], [-1.571, 2.731, -7.38], [1.536, 2.748, -7.224], [0.05, 5.422, -7.239], [1.494, 1.054, -8.176], [-1.536, 0.842, -7.63], [-1.578, 2.747, -5.436], [0.029, -0.014, -5.367], [1.549, 2.716, -5.359], [-3.135, 3.629, -4.794], [-1.57, 0.917, -4.824], [-0.014, 3.626, -4.792], [-3.145, 3.632, -2.846], [-1.573, 0.908, -2.846], [0.0, 3.632, -2.846], [-1.573, 2.724, -2.178], [0.0, 0.0, -2.178], [1.573, 2.724, -2.178], [-1.573, 2.724, -0.286], [0.0, 0.0, -0.286], [1.573, 2.724, -0.286], [-3.145, 3.632, 0.286], [-1.573, 0.908, 0.286], [0.0, 3.632, 0.286], [-3.145, 3.632, 2.252], [-1.573, 0.908, 2.252], [0.0, 3.632, 2.252], [-1.573, 2.724, 2.919], [0.0, 0.0, 2.919], [1.573, 2.724, 2.919], [-1.573, 2.722, 4.808], [-0.0, -0.001, 4.812], [1.573, 2.724, 4.809], [-3.143, 3.633, 5.384], [-1.574, 0.907, 5.388], [-0.002, 3.629, 5.386], [-3.137, 3.636, 7.341], [3.139, 3.63, 7.348], [-0.005, 3.622, 7.345], [-4.712, 2.722, 7.977], [1.566, 2.724, 8.015], [-1.577, 2.718, 8.021], [1.55, 2.755, 9.906], [0.059, 0.019, 9.922], [-1.578, 2.676, 9.912], [3.104, 3.629, 10.547], [-3.069, 3.684, 10.565], [-0.024, 3.571, 10.56], [3.222, 1.868, 12.061], [0.196, 1.851, 12.376], [-3.031, 1.845, 12.844], [1.648, 1.873, 14.399], [3.968, 3.193, 14.403], [-0.78, 3.293, 14.43], [-3.118, 1.869, 15.973], [0.024, 1.879, 16.481], [3.159, 1.874, 17.013], [-3.892, 3.193, 18.573], [-1.63, 1.882, 18.583], [0.822, 3.296, 18.576], [3.16, 1.886, 20.138], [0.015, 1.884, 20.651], [-3.124, 1.891, 21.166], [3.929, 3.207, 22.728], [1.662, 1.89, 22.719], [-0.789, 3.294, 22.738], [-3.142, 1.895, 24.286], [0.031, 1.914, 24.835], [3.134, 1.888, 25.259]]}}], "notes_on_the_results": {"notes": ["in cell 1 the two interfaces together hold much more N than the semiconductor's formula gives, as the search could add and remove atoms; a real contact with less N to draw on could have another barrier", "in its cell the two crystals have mixed, so the interface isn't abrupt: the barrier there is that of the mixed layer found, and not of the contact's own crystal and face, and the interface energy includes the heat of that reaction, as far as this thin cell and short search let it go", "the search could add or remove atoms at the chemical potentials given, as if from a reservoir, and the interface energy includes what that gained; had the two crystals been their only source, with pure elements left over or the alloy's proportions shifted, the same cells would give 1.79 J/m², or less if those elements reacted in turn"]}, "run_times": ["structure search with the learned potential PET-MAD (79 atoms): 566 s on 16 vCPUs (AMD EPYC).", "r²SCAN relaxation in our DFT code (79 atoms): 211 s on 16 vCPUs (AMD EPYC).", "r²SCAN single point in our DFT code (79 atoms): 218 s on 16 vCPUs (AMD EPYC)."]}